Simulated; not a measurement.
{"formula": "Mg2Ag5Au5", "space_group": "C2/m", "property": "optical response and colour of a metal", "method": {"name": "r²SCAN", "program": "dft", "known_error": "In our tests on 21 metals, its reflectance near 633 nm missed the measured one by 4 percentage points in the median, but by 19 to 28 in copper, TiN and AuAl₂, and in an earlier test by 38 in VN."}, "notes": ["The spectrum is that of independent particles, without local fields or spin–orbit coupling. The free electrons' damping isn't calculated, but taken as 0.1 eV. The transitions between bands are smeared by 0.1 eV, and their lifetimes, which would smooth peaks and dips, are left out.", "A reflectance is a flat surface's at normal incidence, and the colour is that of its mirror reflection in daylight. They and ε are means over polarisations. The film is free-standing and has that mean ε, and the sunlight is AM1.5G. The sphere is far smaller than the wavelength, and a value for a range is a mean over photon energy.", "r²SCAN puts the filled d bands of Ag and Au too high, so any transitions from them begin too low, in a true metal by some tenths of an eV.", "The lowest plasmon is taken as the first energy at which ε₁ rises through zero with an ε₂ under 2, or under 5 if that zero is sharp."], "structure": {"cell": {"a": 12.353, "b": 4.137, "c": 9.188, "beta": 117.03}, "sites": [["Mg", "4i", 0.1565, 0, 0.4987], ["Ag", "2a", 0, 0, 0], ["Ag", "4i", 0.0849, 0, 0.7565], ["Ag", "4i", 0.2511, 0, 0.2468], ["Au", "2d", 0, 0.5, 0.5], ["Au", "4i", 0.3376, 0, -0.0001], ["Au", "4i", 0.404, 0, 0.7317]], "relaxed_in": "r²SCAN", "starting_structure": "a calculated one from the Alexandria database"}, "values": {"unscreened_plasma_energy_of_free_electrons_eV": 6.93, "least_unscreened_plasma_energy_over_polarisations_eV": 6.69, "polarisation_of_plasmon_and_onset": "none, as they are those of the mean ε", "lowest_plasmon_eV": null, "interband_onset_eV": null, "reflectance_percent": {"450 nm": 56, "550 nm": 83, "633 nm": 87, "650 nm": 88}, "permittivity_at_633_nm": {"ε1": -17, "ε2": 5.5}, "interband_ε2": {"0.5 eV": 101, "0.75 eV": 64, "1 eV": 29, "1.25 eV": 16, "1.5 eV": 9.7, "2 eV": 4.6, "3 eV": 5.1, "5 eV": 4.0}, "plasmonic_quality_−ε1/ε2_at_633_nm": 3.2, "colour_CIELAB": {"L*": 93, "a*": -4, "b*": 20, "C*": 20}, "sunlight_absorbed_by_an_opaque_piece_percent": 18, "daylight_through_a_10_nm_film_percent": 48, "width_of_hyperbolic_range_eV": 0.0, "absorption_of_a_small_sphere_in_water_um2_per_um3": {"400 to 700 nm": 33, "700 to 1350 nm": 1.4}, "mean_interband_ε2_from_800_to_2500_nm": 39}, "ground_state": {"method": "r²SCAN", "program": "dft", "energy_above_hull_meV_per_atom": 46, "magnetic_order": "none"}, "notes_on_the_results": {"notes": ["The free electrons' plasma energy is 6.93 eV (7.1 along b, 7.0 at 12° from c and 6.7 at 39° from a). The mean ε₁ first rises through zero at 7.14 eV, but with an ε₂ of 2.7 that is too damped to count as a plasmon. With such a loss a zero counts only if its width is under a fifth of its energy, and this one's width is more than that energy. The mean ε has no plasmon up to 22 eV.", "Up to 8 eV, the mean ε₂ of the transitions between bands has a local peak of 6.3 at 3.4 eV. It is already over 1 at 0.3 eV, the lowest energy that is looked at, so no onset is given.", "Between 0.5 and 5 eV, a small sphere of it in water absorbs with its most prominent peak at 2.68 eV, where its cross-section for each volume is 63 μm² per μm³ and ε is −3.3 + 3.7i for the polarisation that absorbs most. By 5 eV that cross-section has risen further, to 103. The sphere's plasmon needs ε₁ near −3.5 and a small ε₂.", "From 6.69 eV to 7.44 eV, ε₁ is negative for one polarisation and positive for another. But to count as hyperbolic it has to be larger in size than ε₂ in both, and no such range is 0.05 eV wide. Within that stretch it comes nearest at 7.27 eV, where ε is −0.11 + 2.6i nearly perpendicular to the bc plane and 0.11 + 2.5i at 6° from c."]}, "run_times": {"this_property": ["r²SCAN single point with independent-particle optics (12 atoms, 288 k-points, 169 bands, k·p interpolation between the k-points): 34 s on 16 vCPUs (AMD EPYC)."]}}